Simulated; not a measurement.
{"formula": "Rb2TbYO4", "space_group": "P-3m1", "property": "point defect", "of": {"defect": "Zr on Y's site"}, "method": {"name": "DD-RSH-CAM supercell at one k-point, with the atoms held where r²SCAN left them after a search in PBEsol, and corrected for its size", "program": "VASP 6.6.1, with our DFT code for the band gap and the permittivities, and pydefect 0.10.1 for the correction", "known_error": "Seventeen donors' levels were 0.19 eV from measured ones on average, but the six deeper than 0.1 eV were 0.4 off and the worst 1.7."}, "notes": ["Charges from +1 to −1 were calculated, in a supercell of 72 atoms whose images lie 10.5 Å apart. There, at one mean-value k-point, away from Γ, VASP relaxed nine defect structures with PBEsol, and then, with r²SCAN, the best at each charge that the defect held. A relaxation stops, often at its first step in the second functional, once it is predicted to gain under 4 meV more in the first or 8 meV in the second, and that gain is counted. One that runs out of steps may have up to 50 meV left. The size correction (after Kumagai and Oba) uses a static permittivity of 9.9 to 15.9 by axis.", "Only the nearest neighbours are listed, so longer bonds may be left out.", "In our tests on nine oxides of Zn, Cd or main-group metals, DD-RSH-CAM's gap was always wider than the measured one, by 0.7 eV on average. So this gap may be too wide, and levels may lie nearer one edge or both than is given.", "The remaining notes are on the crystal's structure and ground state.", "Tb is calculated as trivalent, with its 4f electrons held in the core, so their moment and levels are left out. Its PAW file is pslibrary's, regenerated with an added f projector that was set by agreement with VASP.", "Tb's filled 4f level can really lie above the anions' bands, and narrow the gap greatly.", "The gap in r²SCAN is usually too narrow, unless a real 4f level lies inside it."], "caution": "Some of these results are doubtful; see the notes after them.", "values": {"host_band_gap_eV": 6.92, "stable_charges": [1, 0], "further_charges_may_be_stable": true, "transition_levels": [{"charges": "+1/0", "above_valence_band_eV": 6.14, "below_conduction_band_eV": 0.78}]}, "structure": {"cell": {"a": 3.489, "c": 13.017}, "sites": [["Rb", "2d", "1/3", "2/3", 0.2505], ["Tb", "1a", 0, 0, 0], ["Y", "1b", 0, 0, 0.5], ["O", "2d", "1/3", "2/3", 0.5877], ["O", "2d", "1/3", "2/3", 0.9112]], "relaxed_in": "r²SCAN", "starting_structure": "a calculated one from the Open Quantum Materials Database"}, "ground_state": {"method": "r²SCAN", "program": "our DFT code", "energy_above_hull_meV_per_atom": 0, "magnetic_order_without_4f_moments": "none"}, "notes_on_the_results": {"notes": ["VASP then ran DD-RSH-CAM on three of the defect's structures and on the perfect cell, with the atoms held. Those are the states that were stable in r²SCAN or might become so, with any other spin that lay lowest in PBEsol but that neither of the two could hold, and the hybrid hasn't tested any other charge. The valence-band top is the perfect cell's highest level, moved by r²SCAN's step from its k-point to the true top, and the gap of 6.9 eV is DD-RSH-CAM's by our DFT code. The 4f electrons of Tb are held in the core, so any band edge, level or trapping that they would bring is left out. DD-RSH-CAM's share of exact exchange falls from 100% at short range to 29% at long range, which is the inverse of the crystal's electronic permittivity, and is half way between at 0.3 Å.", "As the Fermi level rises through the gap, the defect's charge goes from +1 to 0. (+1/0) lies 6.14 eV above the valence-band top and 0.78 eV below the conduction-band bottom. No negative state was found to be stable in the gap (but no starting structure put a second electron into the first one's distortion).", "Counting from the valence-band top, the study from r²SCAN's energies, in HSE06's gap of 5.3 eV, has (+1/0) at 4.45 eV. That puts (+1/0) 0.86 eV below HSE06's conduction-band bottom. That study's energy at a charge of 0 isn't plain r²SCAN's, whose self-interaction tends to spread a carrier. The trapped electron's energy is taken from its orbital, as calculated in the same structure without that carrier.", "At a charge of +1, it has 6 O at 2.16 Å, where Y had 6 O at 2.32 Å. At a charge of 0, with one unpaired electron and 80% of the atoms' spin on one Zr, it has 6 O at 2.23 to 2.27 Å, where Y had 6 O at 2.32 Å.", "With self-interaction taken out, the study in r²SCAN traps an electron 0.86 eV from the conduction-band bottom, at a charge of 0. Methods can differ by half an eV or more on such a carrier, even on one structure.", "Where Zr has a partly filled d or f shell, its levels are less sure, since its structures and spins come from semilocal functionals, and a hybrid too can misplace such a shell. At a charge of −1 the extra electrons spread widely from each of the search's usual starting structures that settled in PBEsol, whose conduction band lies too low. So three distorted starting structures were relaxed again at a k-point where that band lies 0.27 eV higher. None gave a settled structure with those electrons localised in the gap. A DX centre isn't ruled out."]}, "run_times": {"this_property": ["Our DFT code, r²SCAN DFPT permittivity and Born charges with their ground state (8 atoms, 98 k-points, 128-point k-mesh for the field's response in a reduced basis, 576-point k-mesh for the sum of the electric susceptibility): 2.3 min on 4 vCPUs (Intel Xeon).", "Our DFT code, RPA@r²SCAN dielectric matrix at one q-point with its ground state (8 atoms, 9 k-points, 1,232 empty bands, 150 eV screening cutoff): 8 s on 16 vCPUs (AMD EPYC).", "Our DFT code, DD-RSH-CAM single point (8 atoms, 54 k-points): 22 s on 16 vCPUs (Intel Xeon).", "Our DFT code, DD-RSH-CAM's screened stand-in single point with band energies (8 atoms, 54 k-points, bands at 2 k-points): 42 s on 16 vCPUs (Intel Xeon).", "Our DFT code, r²SCAN single point (8 atoms, 98 k-points): 7 s on 4 vCPUs (Intel Xeon).", "Our DFT code, HSE06 single point with band energies (8 atoms, 54 k-points, bands at 2 k-points): 17 s on 16 vCPUs (AMD EPYC).", "Our DFT code, r²SCAN single point with band energies (8 atoms, 225 k-points, bands at 4 k-points): 11 s on 4 vCPUs (Intel Xeon).", "Our DFT code, r²SCAN DFPT Γ-point phonons, permittivity and Born charges with their ground state (8 atoms, 98 k-points, 128-point k-mesh for the field's response in a reduced basis, 576-point k-mesh for the sum of the electric susceptibility): 57 s on 16 vCPUs (AMD EPYC).", "pydefect, finite-size charge corrections, 14 runs: 1 to 4 s each on 4 vCPUs (AMD EPYC), summing to 35 s.", "Its runs, timed or not, include those on the perfect crystal, and the semilocal search for the defect's structures."]}}